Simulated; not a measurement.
{"formula": "La2MgZnSe5", "space_group": "Cmc2_1", "property": "surface energy and band edges", "of": {"face": "(0 1 0)", "termination": "Se, with Mg at 0.14 Å beneath it as cut"}, "method": {"name": "r²SCAN on a slab, with HSE06 for the band edges that are marked so", "program": "dft", "known_error": "In our tests on ten faces, ionisation energies were on average 0.4 eV off in HSE06 and 0.8 in r²SCAN, and up to 1.1 and 1.7 too low (MgO), and seven faces' affinities 0.3 and 0.4 eV off on average, and up to 0.9 and 1.2; the surface energy is untested."}, "notes": ["The cut breaks 8.0 La–Se (3.07 to 3.23 Å) and 4.0 Mg–Se (2.66 Å) bonds per nm², for the two new faces together.", "The slab is bare and stoichiometric. A learned potential (PET-OMat) chose its cut and starting positions, from which r²SCAN relaxed it, with its middle held. A reconstruction may have been missed.", "The remaining notes are on the crystal's structure and ground state.", "The gap in r²SCAN is typically 20 to 30% too narrow, by our tests."], "structure": {"cell": {"a": 4.119, "b": 17.619, "c": 12.137}, "sites": [["La", "4a", 0, 0.1149, 0], ["La", "4a", 0, 0.1319, 0.3837], ["Mg", "4a", 0, 0.2036, 0.6749], ["Zn", "4a", 0, 0.4423, 0.2339], ["Se", "4a", 0, 0.0483, 0.63], ["Se", "4a", 0, 0.2882, 0.0246], ["Se", "4a", 0, 0.3115, 0.33], ["Se", "4a", 0, 0.3544, 0.6871], ["Se", "4a", 0, 0.4969, 0.9118]], "relaxed_in": "r²SCAN", "starting_structure": "a calculated one from the Alexandria database", "slab": {"atoms": 54, "thickness_A": 26.4, "surface_cell": {"a": 4.12, "b": 12.14, "gamma": 90.0}}}, "values": {"surface_energy_J_per_m2": 0.44, "ionisation_energy_eV": 5.56, "electron_affinity_eV": 4.18, "ionisation_energy_hse06_eV": 5.83, "electron_affinity_hse06_eV": 4.11, "gap_at_face_eV": 1.37, "tensile_surface_stress_averaged_over_directions_N_per_m": 2.0, "outer_atoms_move_out_from_slab_middle_A": {"Se": 0.12}}, "ground_state": {"method": "r²SCAN", "program": "dft", "energy_above_hull_meV_per_atom": 17, "magnetic_order": "none"}, "notes_on_the_results": {"notes": ["Another cut of this face gives 0.51 J/m²."]}, "run_times": {"this_property": ["The learned potential PET-OMat, first guess at the structure, which DFT may not use (18 atoms): 10 s on 4 vCPUs (AMD EPYC).", "The learned potential PET-OMat, screening and relaxations of candidate slabs, 4 runs (at most 128 atoms): from 46 s (1 face) to 5.8 min (14 faces) on 16 vCPUs (AMD EPYC), summing to 9.3 min.", "r²SCAN relaxation in a fixed cell, 6 runs (cell with vacuum): from 26 s (36 atoms, 8 k-points, 4 steps) to 5.1 min (144 atoms, 4 k-points, 8 steps) on 16 vCPUs (Intel Xeon), summing to 10 min.", "r²SCAN single point, 8 runs: from 42 s (36 atoms, 3 k-points, cell with vacuum) to 2.2 min (36 atoms, 10 k-points, cell with vacuum) on 4 vCPUs (Intel Xeon), summing to 11 min.", "r²SCAN single point, 21 runs: from 20 s (36 atoms, 18 k-points) to 21 min (108 atoms, 28 k-points, cell with vacuum) on 16 vCPUs (Intel Xeon), summing to 90 min.", "r²SCAN single point with band energies, 3 runs (cell with vacuum): from 2.0 min (54 atoms, 10 k-points, bands at 21 k-points) to 14 min (144 atoms, 6 k-points, bands at 12 k-points) on 16 vCPUs (Intel Xeon), summing to 20 min.", "r²SCAN single point with band energies, 2 runs (18 atoms, bands at 1 k-point): 37 s (20 k-points) and 71 s (60 k-points) on 4 vCPUs (Intel Xeon).", "HSE06 single point with band energies (18 atoms, 60 k-points, bands at 1 k-point): 58 s on 32 vCPUs (Intel Xeon).", "HSE06 single point, 3 runs (cell with vacuum): from 89 s (36 atoms, 3 k-points) to 8.8 min (90 atoms, 2 k-points) on 16 vCPUs (Intel Xeon), summing to 12 min.", "Together these used 39 vCPU-hours.", "These runs were for 8 cuts of its faces together."]}}